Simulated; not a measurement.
{"formula": "C26H34N4O10", "space_group": "P-1", "property": "orbital make-up of the electronic states", "method": {"name": "r²SCAN+rVV10, with Löwdin's projections of the states", "program": "our DFT code", "known_error": "In our tests on 61 crystals, our DFT code and VASP agreed within 0.05 eV on a centre and 1 point on a share nine times in ten, but another choice of orbitals often changes a share by 10 to 60% of itself, and typically moves a centre by 0.1 eV, or by 0.3 for an early metal's d and 0.7 for a metal's p."}, "notes": ["Our DFT code projects the states on free atoms' orbitals, made orthogonal by Löwdin's method, and our own script averages over energy, so counts and shares are approximate.", "A shell's centre is the mean energy of the middle 80% of its filled states, over all its element's atoms, and its marks are the means around their 10% and 90% points. Its count includes its share of the bonds, so a formally empty shell has one too.", "Energies are from the valence-band top, and states are counted down to −12 eV. A shell may have gaps between its marks, so its centre is a mean and needn't be a level. Weight in a distant band can pull a mark far out, and the centre too.", "The shares of the highest filled and the lowest empty state are means over any states that are degenerate with them. Those within 0.3 eV can differ, since a flatter band nearby can outweigh that state.", "The rest of the states lies in shells that aren't named, such as most elements' outer s, or in no orbital, as between the atoms.", "The remaining notes are on the crystal's structure and ground state.", "In a crystal of molecules, the gap in r²SCAN+rVV10 was typically 35 to 45% narrower than by G₀W₀ in our tests."], "caution": "Some of these results are doubtful; see the notes after them.", "structure": {"cell": {"a": 6.709, "b": 9.042, "c": 11.317, "alpha": 76.5, "beta": 75.52, "gamma": 85.07}, "sites": [["C", "2i", 0.1023, 0.3636, 0.4799], ["C", "2i", 0.1076, 0.617, 0.5153], ["C", "2i", 0.1266, 0.7798, 0.0867], ["C", "2i", 0.1512, 0.6315, 0.1526], ["C", "2i", 0.1645, 0.8107, 0.9569], ["C", "2i", 0.208, 0.4802, 0.4952], ["C", "2i", 0.2157, 0.5148, 0.0897], ["C", "2i", 0.2277, 0.6949, 0.893], ["C", "2i", 0.2283, 0.7423, 0.527], ["C", "2i", 0.255, 0.546, 0.9588], ["C", "2i", 0.3197, 0.4246, 0.8923], ["C", "2i", 0.406, 0.1962, 0.8522], ["C", "2i", 0.4126, 0.2964, 0.7412], ["H", "2i", 0.0006, 0.9319, 0.3809], ["H", "2i", 0.0766, 0.8686, 0.1383], ["H", "2i", 0.12, 0.6071, 0.2539], ["H", "2i", 0.1995, 1.0102, 0.6663], ["H", "2i", 0.1826, 0.2584, 0.4631], ["H", "2i", 0.1429, 0.925, 0.9042], ["H", "2i", 0.1482, 0.0834, 0.2247], ["H", "2i", 0.2335, 0.3997, 0.1423], ["H", "2i", 0.2542, 0.7208, 0.792], ["H", "2i", 0.3716, 0.4649, 0.4887], ["H", "2i", 0.3245, 0.2281, 0.0397], ["H", "2i", 0.3561, 0.5372, 0.7007], ["H", "2i", 0.369, 0.1115, 0.2403], ["H", "2i", 0.4025, -0.0087, 0.4138], ["H", "2i", 0.4406, 0.0758, 0.8723], ["H", "2i", 0.4464, 0.2784, 0.6475], ["H", "2i", 0.5363, 0.1376, 0.3871], ["O", "2i", 0.0539, 0.0357, 0.694], ["O", "2i", 0.1848, 0.8767, 0.4787], ["O", "2i", 0.2779, 0.1358, 0.1821], ["O", "2i", 0.3742, 0.7038, 0.5826], ["O", "2i", 0.5148, 0.0508, 0.3529], ["N", "2i", 0.3484, 0.2776, 0.9438], ["N", "2i", 0.36, 0.4372, 0.7677]], "relaxed_in": "r²SCAN+rVV10", "starting_structure": "a measured one from the Crystallography Open Database"}, "values": {"filled_shells": {"C 2p": {"electrons_per_atom": 2.7, "centre_eV": -4.83, "lower_mark_eV": -9.7, "upper_mark_eV": -0.9}, "H 1s": {"electrons_per_atom": 0.6, "centre_eV": -6.48, "lower_mark_eV": -10.1, "upper_mark_eV": -3.2}, "O 2p": {"electrons_per_atom": 4.9, "centre_eV": -3.58, "lower_mark_eV": -7.6, "upper_mark_eV": -1.1}, "N 2p": {"electrons_per_atom": 3.7, "centre_eV": -6.45, "lower_mark_eV": -11.3, "upper_mark_eV": -2.5}}, "shares_within_0.3_eV_of_the_valence_band_top_percent": {"C 2p": 89, "N 2p": 9, "O 2p": 1, "the rest": 1}, "shares_within_0.3_eV_of_the_conduction_band_bottom_percent": {"C 2p": 75, "N 2p": 14, "O 2p": 7, "the rest": 4}, "shares_of_the_highest_filled_state_percent": {"C 2p": 89, "N 2p": 10, "O 2p": 1, "the rest": 1}, "shares_of_the_lowest_empty_state_percent": {"C 2p": 75, "O 2p": 10, "N 2p": 9, "H 1s": 1, "the rest": 5}}, "ground_state": {"method": "r²SCAN+rVV10", "program": "our DFT code", "energy_above_hull_meV_per_atom": 130, "magnetic_order": "none"}, "notes_on_the_results": {"notes": ["What a shell has below the lowest energy that is counted, as in the 2s bands of N, O and F, is left out, so its count can be short. That limit may run through a band here, so the marks and centres of H 1s and N 2p may depend on it.", "The remaining notes are on the crystal's structure and ground state.", "Its volume ends 9% smaller and its cell's a ends 7% shorter than in the measured structure from which it began. The calculation leaves out thermal and zero-point expansion."]}, "run_times": {"this_property": ["Our DFT code, r²SCAN+rVV10 single point with density of states (74 atoms, 36 k-points, 378-point k-mesh for the density of states): 3.5 min on 16 vCPUs (AMD EPYC)."]}}